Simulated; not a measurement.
{"formula": "Rb2BaMo2O8", "space_group": "R-3m", "property": "quasiparticle band gap", "method": {"name": "G₀W₀ from r²SCAN, without phonons or spin–orbit coupling, but for the values that name the coupling", "program": "dft", "known_error": "In our tests on 47 oxides of early transition metals, G₀W₀ from r²SCAN was nearly always too wide: by 0.3 eV on average against ten band gaps, and by 1.2 against 37 edges of absorption. With Ti, V or Cr that is probably partly because our basis is incomplete."}, "notes": ["For the gap with spin–orbit coupling, each band edge is moved as the coupling moves it in r²SCAN.", "Excitons absorb light below this gap: by some tens of meV in a covalent semiconductor, by up to several tenths of an eV in an oxide, and by 1 to 4 eV where molecular ions or separate groups, such as NO₂⁻ or VO₄³⁻, hold them.", "The DFT code gives the quasiparticle levels, and our own scripts extrapolate them in plane waves and k-points and interpolate them onto a denser mesh of k-points.", "Coordinates of k are in the reciprocal axes of the conventional cell."], "values": {"band_gap_eV": 7.37, "gap_type": "indirect", "valence_top_at": "Γ", "conduction_bottom_at": "zone-boundary point k = (0.5, 0, 0.5)", "least_direct_gap_eV": 7.48, "least_direct_gap_at": "zone-boundary point k = (0.5, 0, 0.5)", "numerical_error_eV": 0.06, "quasiparticle_weight_at_valence_top": 0.76, "quasiparticle_weight_at_conduction_bottom": 0.81, "gap_between_the_same_states_in_r²SCAN_eV": 4.94, "gap_between_the_same_states_with_bare_exchange_eV": 15.3, "band_gap_with_spin_orbit_eV": 7.37, "least_direct_gap_with_spin_orbit_eV": 7.47}, "measured": ["Measured: optical gap 4.4 eV (UV/Vis-NIR absorption edge)."], "structure": {"cell": {"a": 6.072, "c": 22.213}, "sites": [["Rb", "6c", 0, 0, 0.1965], ["Ba", "3a", 0, 0, 0], ["Mo", "6c", 0, 0, 0.4013], ["O", "6c", 0, 0, 0.3221], ["O", "18h", 0.1597, 0.8403, 0.5733]], "relaxed_in": "r²SCAN", "starting_structure": "a calculated one from the Materials Cloud three-dimensional crystals database, as copied in the data set Massive Atomic Diversity"}, "ground_state": {"method": "r²SCAN", "program": "dft", "energy_above_hull_meV_per_atom": 0, "band_gap_eV": 4.94, "magnetic_order": "none"}, "notes_on_the_results": {"notes": ["On 32 k-points, with the screening and the empty bands cut off at 100 eV, G₀W₀'s gap is an unconverged 7.31 eV. Extrapolating the mesh, from 16 and 32 points, changes that by 0.00 eV. Extrapolating the basis, by runs with harder PAW files and cutoffs of up to 260 eV on a coarser mesh, and by a remainder that is fitted to higher cutoffs in small cells, changes it by +0.05 eV. The numerical error is about ±0.06 eV, mostly from the basis.", "Spin–orbit coupling changes r²SCAN's gap by under 0.02 eV."]}, "run_times": {"this_property": ["G₀W₀@r²SCAN quasiparticle energies with their ground state, 4 runs (13 atoms): from 8 s (4 k-points, 589 bands, 100 eV screening cutoff) to 30 s (4 k-points, 1,190 bands, 165 eV screening cutoff) on 4 vCPUs (AMD EPYC), summing to 72 s.", "G₀W₀@r²SCAN quasiparticle energies with their ground state, 2 runs (13 atoms): 12 s (32 k-points, 589 bands, 100 eV screening cutoff) and 27 s (4 k-points, 2,302 bands, 260 eV screening cutoff) on 16 vCPUs (AMD EPYC).", "r²SCAN single point with band energies (13 atoms, 49 k-points, bands at 4 k-points): 5 s on 4 vCPUs (AMD EPYC).", "r²SCAN+SOC single point with band energies (13 atoms, 49 k-points, with a search for the band edges over many further k-points): 9 s on 16 vCPUs (AMD EPYC).", "Together these used 18 vCPU-minutes."]}}